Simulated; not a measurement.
{"formula": "TbAgAs2", "space_group": "Pnma", "property": "surface energy and work function", "of": {"face": "(1 0 0)", "terminations": ["Tb, with As at 0.93 Å beneath it as cut", "2 As, with Tb at 2.38 Å beneath it as cut"]}, "method": {"name": "r²SCAN on a slab", "program": "our DFT code", "known_error": "In our r²SCAN tests, work functions were 0.2 eV too low on average and up to 0.7 (37 faces of 16 crystals), and five elements' mean surface energies within 21% of measurement; compounds' are untested."}, "notes": ["The surface stress is rough: in our test on one face of a metal, it went from 0.8 to 1.9 N/m with the mesh and the thickness.", "The cut breaks 25.4 Tb–As (3.02 to 3.15 Å) bonds per nm², for the two new faces together.", "The slab's two sides differ, so its energy and stress are their means, and any pair of numbers is in the order of the terminations.", "The slab is bare and stoichiometric. A learned potential (PET-OMat) chose its cut and starting positions, from which r²SCAN relaxed it, with its middle held. A reconstruction may have been missed, and no other thickness was tried.", "The remaining notes are on the crystal's structure and ground state.", "Tb is calculated as trivalent, with its 4f electrons held in the core, so their moment and levels are left out. Its PAW file is pslibrary's, regenerated with an added f projector that was set by agreement with VASP."], "structure": {"cell": {"a": 21.023, "b": 3.956, "c": 3.975}, "sites": [["Tb", "4c", 0.1134, 0.25, 0.2326], ["Ag", "4c", 0.2499, 0.25, 0.7311], ["As", "4c", 0.0014, 0.25, 0.7077], ["As", "4c", 0.3425, 0.25, 0.232]], "relaxed_in": "r²SCAN", "starting_structure": "a calculated one from the Materials Project", "slab": {"atoms": 16, "thickness_A": 21.0, "surface_cell": {"a": 3.96, "b": 3.97, "gamma": 90.0}}}, "values": {"mean_surface_energy_J_per_m2": 1.37, "work_function_eV": [3.11, 5.51], "mean_tensile_surface_stress_averaged_over_directions_N_per_m": -0.9, "outer_atoms_move_out_from_slab_middle_A": [{"Tb": -0.32}, {"As": {"least": -0.07, "greatest": 0.11}}]}, "ground_state": {"method": "r²SCAN", "program": "our DFT code", "energy_above_hull_meV_per_atom": 29, "magnetic_order_without_4f_moments": "none"}, "notes_on_the_results": {"notes": ["Another cut of this face gives 1.0 J/m²."]}, "run_times": {"this_property": ["The learned potential PET-OMat, first guess at the structure, which DFT may not use (16 atoms): 8 s on 4 vCPUs (Intel Xeon).", "The learned potential PET-OMat, screening and relaxations of candidate slabs, 3 runs (at most 112 atoms): from 41 s (1 face) to 5.9 min (15 faces) on 16 vCPUs (AMD EPYC), summing to 7.5 min.", "Our DFT code, r²SCAN relaxation in a fixed cell, 5 runs (cell with vacuum): from 39 s (16 atoms, 100 k-points, 5 steps) to 4.5 min (80 atoms, 14 k-points, 6 steps) on 16 vCPUs, summing to 11 min.", "Our DFT code, r²SCAN single point, 9 runs: from 33 s (16 atoms, 714 k-points) to 4.4 min (80 atoms, 30 k-points, cell with vacuum) on 16 vCPUs, summing to 15 min.", "Together these used 8.8 vCPU-hours.", "These runs were for 5 cuts of its faces together."]}}